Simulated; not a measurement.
{"property": "how strain changes a hop's barrier", "host": "wurtzite BeO", "formula": "BeO", "defect": "an interstitial Ga", "symbol": "Ga_i", "method": "Plane-wave PAW DFT, in a supercell of 224 sites with one k-point away from Γ, Gaussian smearing of 0.01 eV and no symmetry, at 0 K and without vibrations, dispersion or spin–orbit coupling. The starts are the lowest form and the highest saddle of the lowest path for long-range travel that a search with elastic bands had found in r²SCAN, without strain and with an older build. r²SCAN relaxed the atoms to 0.005 eV/Å without strain, and to 0.01 at each strain of the series. The saddle, to twice those forces, came from a minimum-mode search that tested its curvature and order once but not its ends, and was mostly followed by relaxations across that mode and our own Newton steps along it. HSE06 and PBEsol each moved the atoms again, without strain. Each method has its own lattice and elastic constants, and its cutoff's middle is 570 eV in r²SCAN, 510 eV in HSE06 and 510 eV in PBEsol. Each relaxed cell was searched for lower electronic states. A strained one starts from the unstrained structure and magnetic order, so another form may come lower under strain. Dipoles come from the stress less the perfect supercell's, averaged over the defect's own symmetry. Charged formation energies have Kumagai and Oba's correction, with r²SCAN's static permittivity and its slope in the strain. Their dipoles take the band edge's own slope, in place of the program's estimated offset. A barrier is a plain difference of energies.", "known_error": "This kind missed its check against measurements. The main methods missed five measured migration volumes, all small, by 93% of their mean size on average. Only one was in a host with a gap, germanium, where r²SCAN has the right sign but over twice the size. No saddle's anisotropy was checked. A migration volume can depend on the supercell's size, mostly in oxides and Ge. In r²SCAN a larger supercell changed 13 of 77 migration volumes by over 10% and 0.5 Å³, with a median of 19% among those. Ten of them were among the 32 in oxides, and two among the five in Ge.", "definitions": "Strain and stress are positive in tension. The conventional cell's a lies along x and its b in the plane of x and y, and tensors are listed as xx, yy, zz, yz, xz and xy. The elastic dipole is minus the formation energy's slope in the strain, with the atoms' chemical potentials fixed. The relaxation volume is that energy's slope in the pressure, where 1 Å³ is 6.24 meV/GPa. It's the crystal's change of volume at a fixed number of sites. An atom's listed neighbours are only its nearest, and may leave out bonds that are over about a tenth longer. A charged defect's values depend on where its electrons go, and have the Fermi level tied to the valence band's top unless they name the conduction band. Where a strain splits either edge, dipoles and slopes take its mean. The barrier is the saddle's energy over the lowest form's, which needn't lie beside it, and leaves out the defect's formation. The migration dipole is the saddle's less the mean over the lowest form's orientations, and a positive migration volume means that pressure raises the barrier. Under biaxial strain the crystal is a film on the named plane with a free face, and under uniaxial stress a bar along the named direction with free sides, both by linear elasticity. Planes or directions that are alike in r²SCAN are listed apart where another method tells them apart. They may be alike only by chance. Otherwise that method's state has less symmetry, or a slight distortion was averaged away in r²SCAN, and then which of them is singled out is arbitrary. Slopes are for the printed orientation under each equivalent plane or direction. The series takes at each sign the one that lowers the energy most, as if the defect could turn, and does so for the form and the saddle separately, so it gives the easiest copy of this hop, which needn't be enough for long-range travel. The barrier's slopes hold only while a strain splits the lowest form's orientations by less than kT.", "notes": ["In its lowest form the added Ga has taken a site of Be, and the lattice nearby has made room for the Be that it ousted.", "This charge needn't be the stable one at a given Fermi level.", "Without strain, one such path runs only within one plane, or any equivalent one, and the search found none as low that spreads further."], "host_crystal": {"space_group": "P6_3mc", "a_b_c_Å": {"r²SCAN": [2.691, 2.691, 4.371], "HSE06": [2.684, 2.684, 4.357], "PBEsol": [2.692, 2.692, 4.371]}, "volume_per_atom_Å3": {"r²SCAN": 6.85, "HSE06": 6.8, "PBEsol": 6.86}, "bulk_modulus_GPa": {"r²SCAN": 225, "HSE06": 228, "PBEsol": 217}, "elastic_constants_in_r²SCAN_GPa": {"C11": 462, "C12": 125, "C13": 87, "C33": 501, "C44": 149, "C66": 168}, "band_gap_eV": {"r²SCAN": 8.56, "HSE06": 9.65, "PBEsol": 7.52}, "gap_under_pressure_meV_per_GPa": {"r²SCAN": 49.3, "HSE06": 50.0, "PBEsol": 48.1}}, "lowest_form": {"charge": 3, "net_spin_μB": 0, "structure_in_r²SCAN": {"point_group_within_0.1_Å": "m", "in_words": "One Ga has 4 O at 1.80 to 1.82 Å, and lies on a site of Be, which in the perfect crystal has 4 neighbours at a mean 1.65 Å. One Be lies between the sites, with 1 O at 1.54 Å, 2 O at 1.76 Å and 1 Be at 2.05 Å. One Be lies between the sites, with 4 O at 1.53 to 1.67 Å and 2 Be at 2.05 to 2.10 Å. A site of Be, which in the perfect crystal has 4 neighbours at a mean 1.65 Å, is empty, with 2 O at 1.57 Å and 2 O at 1.75 to 1.85 Å from its middle.", "nearest_atoms_Å": ["Be -0.74 0.43 -0.32", "Be 0.32 -0.18 -1.96", "Ga 0.21 -0.12 3.32", "O 1.62 -0.94 -1.66", "O 0.16 -0.09 0.81", "O -1.11 -0.81 -1.52", "O 0.15 1.37 -1.52", "O 0.22 -0.12 -3.62", "O 1.69 -0.98 2.75", "O 0.20 -0.12 5.13", "O 0.21 1.62 2.80", "O -1.29 -1.00 2.80", "Be 1.72 -0.99 -3.31"]}, "Bader_charges_and_volumes_in_r²SCAN": "Ga +1.96 e and 7.3 Å³; Be +1.76 e and 1.4 Å³; Be +1.75 e and 1.3 Å³; the perfect host's Be +1.76 e and 1.4 Å³; the perfect host's O -1.76 e and 12.3 Å³", "elastic_dipole_eV": {"r²SCAN": [18.1, 16.8, 36.4, -0.1, 0.1, -1.1], "HSE06": [18.3, 17.1, 35.8, -0.1, 0.2, -1.0], "PBEsol": [17.2, 16.2, 36.2, -0.2, 0.4, -0.9]}, "relaxation_volume_Å3": {"r²SCAN": 16.9, "HSE06": 16.7, "PBEsol": 17.1}, "relaxation_volume_with_the_Fermi_level_at_the_conduction_band_Å3": {"r²SCAN": 40.7, "HSE06": 40.7, "PBEsol": 40.2}}, "saddle": {"charge": 3, "net_spin_μB": 0, "structure_in_r²SCAN": {"point_group_within_0.1_Å": "1", "in_words": "One Ga lies between the sites, with 3 O at 1.75 to 1.84 Å, 1 O at 2.05 Å and 4 Be at 2.19 to 2.35 Å. One Be lies between the sites, with 4 O at 1.56 to 1.77 Å. One Be lies between the sites, with 3 O at 1.53 to 1.58 Å and 1 Be at 1.99 Å. A site of Be, which in the perfect crystal has 4 neighbours at a mean 1.65 Å, is empty, with 4 O at 1.59 to 1.72 Å from its middle. A site of Be, which in the perfect crystal has 4 neighbours at a mean 1.65 Å, is empty, with 4 O at 1.71 to 1.97 Å from its middle. The host's other largest moves are O by 0.32 Å.", "nearest_atoms_Å": ["Ga -0.77 -0.54 1.72", "Be 0.74 -0.39 -1.82", "Be 0.03 0.78 -0.06", "O 0.75 -0.35 0.68", "O -0.62 2.04 0.52", "O 0.69 -1.93 -1.61", "O 2.04 0.48 -1.59", "O -0.63 0.48 -1.47", "O -0.68 0.49 3.14", "O 0.67 -0.31 -3.59", "O -2.17 -0.44 0.58", "Be -0.72 2.27 -1.14", "O -1.98 -1.81 2.78", "Be -2.19 -2.06 1.06", "Be 0.81 -2.02 1.09", "Be -2.14 -0.26 3.58"]}, "Bader_charges_and_volumes_in_r²SCAN": "Ga +1.93 e and 6.7 Å³; Be +1.75 e and 1.3 Å³; Be +1.75 e and 1.4 Å³", "elastic_dipole_eV": {"r²SCAN": [19.8, 18.2, 42.0, 1.4, -0.2, 1.3], "HSE06": [20.2, 18.9, 41.9, 1.4, -0.3, 1.5], "PBEsol": [19.1, 18.3, 42.3, 1.4, -0.2, 1.2]}, "relaxation_volume_Å3": {"r²SCAN": 19.0, "HSE06": 19.0, "PBEsol": 19.5}, "relaxation_volume_with_the_Fermi_level_at_the_conduction_band_Å3": {"r²SCAN": 42.7, "HSE06": 43.0, "PBEsol": 42.6}}, "hop": {"largest_moves_between_its_ends": "Be by (-1.6, -0.1, 0.6) Å, Ga by (0.3, -1.4, 0.6) Å and Be by (0.1, 0.1, -1.0) Å", "barrier_eV": {"r²SCAN": 2.12, "HSE06": 2.17, "PBEsol": 2.09}, "migration_dipole_eV": {"r²SCAN": [2.2, 0.7, 5.5, 1.4, -0.2, 1.3], "HSE06": [2.5, 1.2, 6.1, 1.4, -0.3, 1.5], "PBEsol": [2.3, 1.5, 6.1, 1.4, -0.2, 1.2]}, "migration_volume_Å3": {"r²SCAN": 2.0, "HSE06": 2.3, "PBEsol": 2.4}, "slopes_of_the_barrier": {"meV_per_%_of_biaxial_strain": {"(0 0 1)": {"r²SCAN": -10, "HSE06": -15, "PBEsol": -16}}, "meV_per_%_of_strain_under_uniaxial_stress": {"[1 0 0]": {"r²SCAN": -14, "HSE06": -14, "PBEsol": -11}, "[1 1 0]": {"r²SCAN": -13, "HSE06": -17, "PBEsol": -17}, "[0 1 0]": {"r²SCAN": 15, "HSE06": 14, "PBEsol": 10}}}, "classical_rates_with_an_assumed_prefactor_of_1e13_per_s": {"at_400_°C": {"log10_of_hops_per_s": {"r²SCAN": -2.9, "HSE06": -3.3, "PBEsol": -2.6}, "factor_at_1_GPa_of_pressure": {"r²SCAN": 0.81, "HSE06": 0.78, "PBEsol": 0.77}, "range_of_the_methods_in_decades": 0.6}}}, "agreement_of_the_methods": "Each of the defect's volumes and slopes has 3 methods. Of the 9 that aren't close to zero, they agree on every sign, and their range is a median 17% of the largest size.", "series_in_r²SCAN": {"hydrostatic_pressure": {"volume_change_%": [-1.5, 0.0, 1.5], "pressure_GPa": [3.47, 0.0, -3.27], "lowest_form": {"mean_distance_from_Ga_to_its_4_nearest_O_Å": [1.807, 1.812, 1.818]}, "saddle": {"mean_distance_from_Ga_to_its_3_nearest_O_Å": [1.806, 1.802, 1.797]}, "barrier_eV": [2.167, 2.122, 2.084]}, "biaxial_strain_on_(0 0 1)": {"strain_%": [-2.0, -1.0, 0.0, 1.0, 2.0], "stress_GPa": [-12.19, -5.82, 0.0, 5.32, 10.16], "volume_change_per_unit_strain": 1.65, "lowest_form": {"mean_distance_from_Ga_to_its_4_nearest_O_Å": [1.798, 1.805, 1.812, 1.82, 1.828]}, "saddle": {"mean_distance_from_Ga_to_its_3_nearest_O_Å": [1.796, 1.803, 1.802, 1.796, 1.794]}, "barrier_eV": [2.133, 2.131, 2.122, 2.115, 2.113]}, "uniaxial_stress_along_[1 0 0]_unless_another_is_named": {"strain_%": [-1.0, 0.0, 1.0], "stress_GPa": [-4.33, 0.0, 4.08], "volume_change_per_unit_strain": 0.62, "lowest_form": {"direction": ["[1 1 0]", null, "[1 0 0]"], "mean_distance_from_Ga_to_its_4_nearest_O_Å": [1.809, 1.812, 1.815]}, "saddle": {"direction": ["[0 1 0]", null, "[1 0 0]"], "mean_distance_from_Ga_to_its_3_nearest_O_Å": [1.801, 1.802, 1.807]}, "barrier_eV": [2.123, 2.122, 2.117]}}, "run_times": ["r²SCAN relaxation and search for lower states of the perfect supercell, in the DFT code (224 atoms): 176 s on 8 vCPUs (AMD EPYC).", "r²SCAN relaxation and search for lower states, in the DFT code (225 atoms): 128 s on 8 vCPUs (AMD EPYC 9755).", "r²SCAN relaxations and searches for lower states under strain of the perfect supercell, in the DFT code, 5 runs (224 atoms): 192 to 613 s each on 8 vCPUs (AMD EPYC).", "r²SCAN relaxations and searches for lower states under strain, in the DFT code (225 atoms): 1,002 s on 8 vCPUs (AMD EPYC 9755).", "r²SCAN saddle search and search for lower states, in the DFT code (225 atoms): 589 s on 8 vCPUs (AMD EPYC 9755).", "r²SCAN saddle searches and searches for lower states under strain, in the DFT code (225 atoms): 1,699 s on 8 vCPUs (AMD EPYC 9755).", "HSE06 relaxation and search for lower states of the perfect supercell, in the DFT code (224 atoms): 24 s on one H200.", "HSE06 relaxation and search for lower states, in the DFT code (225 atoms): 29 s on one H100.", "HSE06 saddle search and search for lower states, in the DFT code (225 atoms): 36 s on one H100.", "PBEsol relaxation and search for lower states of the perfect supercell, in the DFT code (224 atoms): 72 s on 8 vCPUs (AMD EPYC).", "PBEsol relaxation and search for lower states, in the DFT code (225 atoms): 100 s on 8 vCPUs (AMD EPYC 9755).", "PBEsol saddle search and search for lower states, in the DFT code (225 atoms): 241 s on 8 vCPUs (AMD EPYC 9755)."]}